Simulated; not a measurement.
{"formula": "CuHg2AlS4", "space_group": "I-4", "property": "point defect", "of": {"defect": "Cu vacancy"}, "method": {"name": "HSE06 supercell at one k-point, with the atoms held where r²SCAN left them after a search in PBEsol, and corrected for its size", "program": "VASP 6.6.1, with our DFT code for the band gap and the permittivities, and pydefect 0.10.1 for the correction"}, "notes": ["A shallow level's depth isn't the hybrid's own, since the model takes its mass and permittivity from the study in r²SCAN.", "The remaining notes are on the crystal's structure and ground state.", "r²SCAN puts Cu's and Ag's filled d levels too high, so such a compound's gap is typically 0.6 to 1.1 eV too narrow, and can close."], "caution": "Some of these results are doubtful; see the notes after them.", "structure": {"cell": {"a": 5.648, "c": 10.938}, "sites": [["Cu", "2a", 0, 0, 0], ["Hg", "2b", 0, 0, 0.5], ["Hg", "2c", 0, 0.5, 0.25], ["Al", "2d", 0, 0.5, 0.75], ["S", "8g", 0.2057, 0.2531, 0.8745]], "relaxed_in": "r²SCAN", "starting_structure": "a calculated one from the Alexandria database"}, "values": {"host_band_gap_eV": 1.33, "stable_charges": [0, -1], "transition_levels": [{"charges": "0/-1", "above_valence_band_eV": 0.05, "below_conduction_band_eV": 1.29, "kind": "shallow acceptor"}]}, "ground_state": {"method": "r²SCAN", "program": "our DFT code", "energy_above_hull_meV_per_atom": 16, "magnetic_order": "none"}, "notes_on_the_results": {"notes": ["Charges from +1 to −1 were calculated, in a supercell of 48 atoms whose images lie 10.5 Å apart. There, at one mean-value k-point, away from Γ, VASP relaxed seven defect structures with PBEsol, and then, with r²SCAN, the best at each charge that the defect held. A relaxation stops, often at its first step in the second functional, once it is predicted to gain under 4 meV more in the first or 8 meV in the second, and that gain is counted. One that runs out of steps may have up to 50 meV left. The size correction (after Kumagai and Oba) uses a static permittivity of 14.1 to 19.0 by axis, from our DFT code's perturbation theory with r²SCAN. That functional gives this crystal a direct gap of only 0.50 eV, so the permittivity is a rough one, from a coarse k-mesh that avoids the points of high symmetry.", "VASP then ran HSE06 on three of the defect's structures and on the perfect cell, with the atoms held. Those are the states that were stable in r²SCAN or might become so, and the hybrid hasn't tested any other charge. The valence-band top is the perfect cell's highest level, moved by r²SCAN's step from its k-point to the true top, and the gap of 1.3 eV is HSE06's by our DFT code. These values leave out spin–orbit coupling, which narrows the ground state's gap by 0.03 eV.", "As the Fermi level rises through the gap, the defect's charge goes from 0 to −1. (0/−1) is shallow: no deeper state of its hole was found, and a hydrogen-like model with a calculated band mass of 0.87 free-electron masses binds it by roughly 0.049 eV. No positive state was found to be stable in the gap (though the crossing (+1/−1) lies only 0.02 eV inside the valence band).", "Counting from the valence-band top, the study from r²SCAN's energies, in the same gap, has (0/−1) shallow, about 0.049 eV from the valence-band top by a hydrogen-like model.", "At a charge of −1, its 4 nearest S (at first 2.30 Å away) move about 0.05 Å inwards.", "In HSE06 some of the charge is in a band at a charge of 0, so that state is left out.", "These further numbers aren't settled. A state at a charge of 0 isn't counted, since some of the charge is in a band. If it is counted, then by HSE06's own states, at +1, 0 and −1, (0/−1) lies 0.13 eV above the valence-band top. The energy of so spread a hole depends on the cell. At its one k-point, the perfect crystal's highest filled level lies 0.08 eV below the valence-band top, and the hole gains up to 0.12 eV by exchange with itself."], "on_the_method": {"known_error": "This sort of defect wasn't checked systematically, but donors' levels deeper than 0.1 eV were 0.3 eV from measured ones on average, and anion vacancies' 0.5 eV."}}, "run_times": {"this_property": ["Our DFT code, r²SCAN single point (8 atoms, 4×4×4 k-mesh): 11 s on 4 vCPUs (Intel Xeon Platinum 8259CL).", "Our DFT code, HSE06 single point with band energies (8 atoms, 5×5×5 k-mesh, bands at 1 k-point): 36 s on 16 vCPUs (AMD EPYC).", "Our DFT code, r²SCAN single point with band energies (8 atoms, 5×5×5 k-mesh, bands at 4 k-points): 7 s on 4 vCPUs (Intel Xeon).", "Our DFT code, r²SCAN DFPT permittivity and Born charges with their ground state (8 atoms, 4×4×4 k-mesh): 10 min on 4 vCPUs (Intel Xeon Platinum 8259CL).", "Our DFT code, r²SCAN DFPT Γ-point phonons with their ground state (8 atoms, 4×4×4 k-mesh): 30 min on 4 vCPUs (Intel Xeon Platinum 8259CL).", "pydefect, finite-size charge corrections, 8 runs: 2 to 6 s each on 4 vCPUs, summing to 26 s.", "Its runs, timed or not, include those on the perfect crystal, and the semilocal search for the defect's structures."]}}